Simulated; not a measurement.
{"formula": "Ir3Sn2Ge2", "space_group": "C2/m", "property": "relaxed structure and formation energy", "method": {"name": "r²SCAN", "program": "our DFT code", "known_error": "On alloys and other crystals with few anions or none in our tests, it missed measured formation enthalpies by 0.05 eV per atom and volumes by 1.5% on average. Its competing phases and elements may have used any of our builds. Put on one zero, their energies agreed within 0.13 meV per atom in nine of ten, but about one magnetic run in fifty ended in another state."}, "notes": ["A learned potential took the relaxation's first steps, and DFT finished it. No distortion of lower symmetry was looked for, except any that an order of spins or orbitals brings, so the crystal may be unstable against one.", "The values with spin–orbit coupling rest on a further run, with no atom moved. All the others leave it out. In our tests on six compounds, our DFT code and VASP differed by 0.01 eV per atom on average in the coupling's effect on the formation energy.", "The hull is built from a list of measured and predicted phases of these elements, in the same method. Most of those were relaxed by a learned potential and then loosely by DFT, which in a few left the potential's cell as it was.", "In our tests the cohesive energies of 22 transition metals missed by 0.4 eV per atom on average, and a compound carries its elements' errors in proportion.", "The states at the Fermi level are averaged over about 0.1 eV.", "A label such as Ir1 counts that element's sites, in the structure's order.", "The formation energy is relative to fcc Ir, grey Sn and diamond Ge.", "Our list of phases has no other structure of this formula, so none was compared.", "r²SCAN puts grey tin, the reference for Sn, about 0.1 eV per atom too far below white tin, the metal (against the real difference in Mehl et al., arXiv:2010.07168). So a metal's formation energy can be about 0.1 eV too high for each Sn atom, as our fit to measured intermetallics also finds, with a wide scatter. That changes its energy above the hull only where elemental Sn is a competing phase."], "structure": {"cell": {"a": 12.589, "b": 3.782, "c": 6.224, "beta": 118.94}, "sites": [["Ir", "2a", 0, 0, 0], ["Ir", "4i", 0.2622, 0, 0.1938], ["Sn", "4i", 0.3606, 0, 0.6842], ["Ge", "4i", 0.1014, 0, 0.7415]], "relaxed_in": "r²SCAN", "before_relaxation": {"source": "a calculated one from the Alexandria database", "space_group": "C2/m", "cell": {"a": 12.679, "b": 3.823, "c": 6.25, "beta": 118.83}, "sites": [["Ir", "2a", 0, 0, 0], ["Ir", "4i", 0.2621, 0, 0.1916], ["Sn", "4i", 0.3609, 0, 0.6846], ["Ge", "4i", 0.1, 0, 0.7358]]}}, "values": {"formation_energy_eV_per_atom": -0.216, "energy_above_hull_meV_per_atom": 110, "cohesive_energy_eV_per_atom": 5.31, "band_gap_eV": 0.0, "states_at_fermi_level_per_eV_per_atom": 0.5, "unenhanced_sommerfeld_coefficient_mJ_per_K2_per_mol_of_atoms": 1.18, "density_g_per_cm3": 12.29, "volume_Å3_per_atom": 18.52, "magnetic_order": "none", "formation_energy_with_spin_orbit_eV_per_atom": -0.199, "band_gap_with_spin_orbit_eV": 0.0, "states_at_fermi_level_with_spin_orbit_per_eV_per_atom": 0.52, "dimensions_of_bonding": 3, "is_polar": false, "nearest_neighbours_Å": {"Ir–Ge": 2.45, "Ir–Sn": 2.68}, "neighbours": {"Ir1": "2 Ge at 2.49 Å, 4 Sn at 2.68 Å and 2 Ir at 2.92 Å", "Ir2": "3 Ge (2 at 2.45 and 1 at 2.55 Å), 3 Sn (1 at 2.68 and 2 at 2.77 Å) and 3 Ir (1 at 2.92 and 2 at 2.96 Å)", "Sn": "5 Ir (3 at 2.68 and 2 at 2.77 Å), 2 Sn at 3.23 Å and 5 Ge (2 at 3.44, 1 at 3.45 and 2 at 3.47 Å)", "Ge": "4 Ir (2 at 2.45, 1 at 2.49 and 1 at 2.55 Å), 1 Ge at 2.85 Å and 5 Sn (2 at 3.44, 1 at 3.45 and 2 at 3.47 Å)"}, "lowest_mixture_of_other_formulas": [{"formula": "Ir4Ge5", "space_group": "P-4c2", "share_of_atoms": 0.367, "formation_energy_eV_per_atom": -0.355, "structure_is_from": "the Materials Project"}, {"formula": "Ir2SnGe", "space_group": "P2_1/c", "share_of_atoms": 0.327, "formation_energy_eV_per_atom": -0.318, "structure_is_by_analogy": true}, {"formula": "IrSn2", "space_group": "Fm-3m", "share_of_atoms": 0.306, "formation_energy_eV_per_atom": -0.298, "structure_is_from": "the Materials Project"}], "energy_above_that_mixture_meV_per_atom": 110}, "notes_on_the_results": {"notes": ["No lower state came from starting with parallel or opposed spins."]}, "run_times": {"relaxation_and_ground_state": ["The learned potential PET-MAD, first guess at the structure, which DFT may not use (7 atoms): 14 s on 4 vCPUs (AMD EPYC).", "Our DFT code, r²SCAN single point, 9 runs (7 atoms): from 11 s (240 k-points, light settings) to 36 s (64 k-points, spin-polarised) on 4 vCPUs (Intel Xeon), summing to 3.2 min.", "Our DFT code, r²SCAN single point, 4 runs: from 5 s to 15 s (both of those: 14 atoms, 135 k-points, spin-polarised, light settings) on 16 vCPUs, summing to 37 s.", "Our DFT code, r²SCAN relaxation (7 atoms, 288 k-points, 7 steps): 7 s on 16 vCPUs (AMD EPYC).", "Our DFT code, r²SCAN single point with band energies (7 atoms, 384 k-points, bands at 464 k-points): 13 s on 16 vCPUs (Intel Xeon).", "Our DFT code, r²SCAN single point with density of states (7 atoms, 135 k-points, 1,080-point k-mesh for the density of states): 5 s on 16 vCPUs (AMD EPYC).", "Our DFT code, r²SCAN+SOC single point with density of states (7 atoms, 135 k-points, 1,080-point k-mesh for the density of states): 36 s on 16 vCPUs (Intel Xeon).", "Together these used 40 vCPU-minutes."]}}